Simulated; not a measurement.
{"film": "amorphous In–Ga–Zn oxide (In:Ga:Zn = 3:1:2)", "defect": "one added H", "series": "Added H atoms in amorphous In–Ga–Zn oxide (In:Ga:Zn = 3:1:2), from site to site", "method": "Plane-wave PAW DFT in our DFT code, at the one k-point (¼, ¼, ¼) and at the film's own fixed lattice. r²SCAN found the structures, with the middle of a smooth cutoff at 330 eV in the searches and then at 540 eV. HSE06, DD-PBE0 and HISS are single points at those structures, at 510 eV. DD-PBE0 has 1/ε∞ = 0.26 of exact exchange, by the film's calculated ε∞, and HISS is a double range-separated hybrid. An even number of electrons was relaxed without spin, and then tested for a lower magnetic state in r²SCAN, but in the hybrids only at saddles with a narrow gap. \"HSE06, relaxed\" is no single point, but has each structure converged again in HSE06. At each charge DFT relaxed starting structures about the site, and for a full shell that stayed there a learned potential proposed more. The lowest form at the site was taken, which needn't be the lowest in the cell. Where hops were searched, it then settled, step by step, into any lower minimum that it reaches with its electrons kept, either over less than 0.2 eV or, if that minimum is no hop away, by a way no higher than its lowest hop. Values are for the settled form unless they say otherwise. H was searched throughout one sphere, of radius 3.5 Å about an O, so its forms lie at different places. At +1 it's a hydroxyl. At −1 it was searched as H⁻ on metal, and separately as a hydroxyl beside two electrons that metals trap within 4.2 Å of the H, and a level takes the lower of those in each method unless it says otherwise. That second search mostly began by drawing two metals together as the O between them made way. It had no learned potential, hops or settling, so how fast its form arises is unknown, and charge 0 wasn't started from it. A hop moves an O or H by over 1.5 Å to another site, or changes what an H is bonded to. It keeps any trapped electrons at every minimum and saddle on its way, and in r²SCAN has a barrier back of at least 0.15 eV. Its barrier is r²SCAN's highest saddle over the start, with no zero-point energy or correction for images. Where it has several, those within 0.1 eV of that one were tested too, and some lower ones, as where its prefactor is large. Its rate adds the waiting time over any of them that lengthens the wait by a quarter or more in some method. An untested one may still be the slowest. A rate is along that one way, and counts no time in any minimum but the start. A hop's end may fall further. A single hop may be undone, so these aren't the activation energies of diffusion. Climbing-image nudged elastic bands (NEBs) ran towards the likeliest neighbouring minima. A saddle was sought at each hump, and any that converged was relaxed down both sides, until saddles, or NEBs with no hump, joined the two ends, or a few rounds had run. The lowest hops found are given, with each sort of end in turn. Rates are from harmonic transition-state theory with quantum modes and no thermal expansion, times Skodje and Truhlar's tunnelling factor for a parabolic barrier. A prefactor is one saddle's rate divided by exp(−barrier/kT), so it includes the zero-point energy, which the barrier leaves out. Every method's rate has r²SCAN's prefactor, in which any other mode within 15 cm⁻¹ of zero counts as 15. The modes are the whole cell's, at the lower cutoff. Structures and charges are r²SCAN's. In, Ga and Zn count as bonded to O within 2.65, 2.35 and 2.5 Å, and to H within 2.45, 2.2 and 2.25. A bond to O is broken or made if it passes that by 0.15 Å on both sides. Coordinates are in Å from the O, the vacant site, the H or the middle of two H.", "film's_making": "The film is modelled by 7 cubic, periodic and stoichiometric cells of 168 atoms, with no surface and no hydrogen of their own. A learned potential cooled each from a melt, at 10 K/ps from 1,900 to 700 K, at no pressure. 1 more of this film's cells was dropped for beginning to crystallise. r²SCAN relaxed the cells to zero pressure, though a cube keeps a shear stress of about 1 GPa, and aged them: it put a vacancy (neutral, and +2) or a proton at each O, or a hydride beside each metal atom, relaxed, undid that and relaxed again, and kept any form that was over 0.04 eV lower with no O–O or metal–metal bond. A wider search can still find lower ones. A sputtered or ALD film isn't made so, and its structure may differ.", "known_errors": "At 34 sites r²SCAN's search was repeated with twice the effort and another seed. Of their 50 lowest barriers, 37 stayed within 0.05 eV. The rest moved by a median of 24%, and three several-fold, mostly as the defect began in another form. At the full cutoff and with opposite finite differences, 12 hops' r²SCAN prefactors moved by 0.08 of a decade (root mean square; 20%), but the harmonic approximation itself wasn't tested. Converged again in cells eight times as large, in r²SCAN at the lower cutoff, 61 barriers moved by 0.10 eV (root mean square; 12% of their mean), and most where the defect rearranges the film widely. Nine more had saddles whose filled level lay over r²SCAN's conduction edge or within 0.3 eV of it, and at least four of those ionised. Even with their electrons kept at the defect, the nine fell by 25% on average (17% in HSE06 at those structures), and two by over 75%. At the same structures, 31 r²SCAN barriers differed in VASP by 0.05 eV (root mean square; 6%). Against the RPA at the same structures, 36 barriers of defects with H were on average 12% lower in r²SCAN, and 7 to 8% in HSE06 and DD-PBE0, while HISS's scattered by 12%. For 24 of bare vacancies, the root mean square difference was 5% in HSE06 and DD-PBE0, 10% in r²SCAN and 14% in HISS. ", "lab_check": "We found no measurement of single hops in a film, or of H⁻'s, so only H⁺'s long-range diffusion was tested. For H⁺ in crystalline In₂O₃, HSE06's diffusivity at 450 °C was 6 times the measured one, within our bar of 30 times, but its activation energy was 44% (0.21 eV) too high, which misses our bar of 25%. In amorphous InGaZnO₄, HSE06's diffusivity (a geometric mean of eight cells) was off from four measured ones by a factor of 12 (from the logarithms' root mean square), within the bar of 30, being about 12 times too low at 100 °C and 19 times too high at 400. Its activation energy was 54% (0.44 eV) over the slope through those four, which misses the bar of 25%, and the other methods' were 46 to 68% over. The search was widened after the first comparison, in which HSE06 had a factor of 14 and 61%. The four are from one study, by way of a later paper's figure, of films rich in H whose ratio we took to be 1:1:1, and don't lie on one line: deuterium's slope up to 200 °C is 0.89 eV, and H's from 300 °C is 1.29. In crystalline ZnO, where we set no bar as measured slopes disagree, HSE06's diffusivity at 300 °C was about 85 times two measured ones, which traps may lower. Models of films' anneals and transistors' drift that were built on like calculations have missed their tests against measurements.", "cell": {"atoms": "In36 Ga12 Zn24 O96", "side_Å": 12.86, "film's_density_g/cm³": 6.19}, "site": "cell 6, site 94, an O that was chosen at random, apart from its cell's others", "charges": [{"charge": "+1", "start": {"hydrogen_is": "a hydroxyl", "hydrogen": [{"nearest_O_Å": 0.98, "next_O_Å": 2.15, "between_those_O_Å": 3.12, "nearest_O's_metals": "Zn at 2.11 Å (4 O), In at 2.17 Å (5 O), In at 2.34 Å (6 O)", "Bader_charge_e": 0.59}]}, "search": "32 relaxations at neighbouring places, 70 NEBs and 83 saddles", "hops": [{"hop": "the proton moves to another O", "saddles_on_the_way": 2, "H_moves_Å": [1.59], "film's_change": {"furthest_move": "O by 0.43 Å", "bonds_broken": "1 In–O"}, "saddle": {"its_unstable_mode_moves_most": "H", "hydrogen": [{"nearest_O_Å": 1.087, "next_O_Å": 1.47, "between_those_O_Å": 2.53, "nearest_O's_metals": "Ga at 1.92 Å (4 O), Zn at 2.06 Å (4 O), In at 2.20 Å (5 O)", "Bader_charge_e": 0.62}], "atoms_within_3.5_Å_of_the_moving_H_xyz": "H 0.00 0.00 0.00; O 0.65 -0.23 0.84; O -0.76 0.65 -1.07; Zn 1.05 0.47 -2.07; In 1.36 1.85 1.06; Ga 2.26 -1.15 0.32; Zn -0.50 -0.06 2.53; O 2.08 1.65 -0.89; O -0.77 -2.29 -1.47; In -2.24 -0.89 -1.68; O 2.22 -1.29 -1.47; In -2.32 1.85 0.11; O -2.00 1.19 2.05; O -0.35 3.05 0.82; O -3.46 0.02 -0.09", "imaginary_wavenumber_cm⁻¹": 231}, "end": {"hydrogen_is": "a hydroxyl", "hydrogen": [{"nearest_O_Å": 0.988, "next_O_Å": 1.79, "between_those_O_Å": 2.74, "nearest_O's_metals": "In at 2.28 Å (5 O), Zn at 2.28 Å (4 O), In at 2.34 Å (6 O)", "Bader_charge_e": 0.6}]}, "end_over_the_start_eV": {"r²SCAN": 0.14, "HSE06": 0.13, "DD-PBE0": 0.13, "HISS": 0.09, "HSE06, relaxed": 0.12}, "barrier_eV": {"r²SCAN": 0.63, "HSE06": 0.66, "DD-PBE0": 0.67, "HISS": 0.73, "HSE06, relaxed": 0.66}, "barrier's_range_across_methods": {"eV": 0.1, "percent_of_their_mean": 15}, "zero-point_change_eV": -0.1, "other_saddles_that_slow_it": [{"over_r²SCAN's_highest_eV": {"r²SCAN": -0.02, "HSE06": -0.05, "DD-PBE0": -0.06, "HISS": -0.08}, "imaginary_wavenumber_cm⁻¹": 676, "zero-point_change_eV": -0.12, "prefactor_THz": {"100 °C": 210.0, "250 °C": 78.0, "400 °C": 46.0}}], "rates": {"100 °C": {"prefactor_THz": 200.0, "log10_of_the_rate_per_second": {"r²SCAN": 5.6, "HSE06": 5.3, "DD-PBE0": 5.2, "HISS": 4.4, "HSE06, relaxed": 5.3}, "range_in_decades": 1.3, "H's_rate_over_D's": 2.5}, "250 °C": {"prefactor_THz": 97.0, "log10_of_the_rate_per_second": {"r²SCAN": 7.7, "HSE06": 7.5, "DD-PBE0": 7.4, "HISS": 6.8, "HSE06, relaxed": 7.5}, "range_in_decades": 0.8, "H's_rate_over_D's": 2.1}, "400 °C": {"prefactor_THz": 64.0, "log10_of_the_rate_per_second": {"r²SCAN": 8.8, "HSE06": 8.6, "DD-PBE0": 8.6, "HISS": 8.2, "HSE06, relaxed": 8.6}, "range_in_decades": 0.6, "H's_rate_over_D's": 1.8}}, "notes": ["Its rates, and H's over D's (in r²SCAN), count the other saddle given too, while the barrier and the prefactor beside them are those of r²SCAN's highest alone. A height over it is from single points at both saddles, as the search left them, with spin tested only at a narrow gap. Relaxed HSE06 takes HSE06's."]}, {"hop": "the proton moves to another O", "saddles_on_the_way": 2, "at_the_highest": "H turns on its O", "H_moves_Å": [3.63], "film's_change": {"furthest_move": "O by 0.38 Å"}, "saddle": {"its_unstable_mode_moves_most": "H", "hydrogen": [{"nearest_O_Å": 0.963, "next_O_Å": 2.19, "between_those_O_Å": 3.12, "nearest_O's_metals": "In at 2.09 Å (5 O), In at 2.18 Å (6 O)", "Bader_charge_e": 0.56}], "atoms_within_3.5_Å_of_the_moving_H_xyz": "H 0.00 0.00 0.00; O 0.29 0.77 -0.49; O -0.86 -1.97 0.44; Zn 1.03 -1.72 1.13; Zn -2.33 -0.59 0.55; In -1.27 2.12 -0.82; In 1.99 0.34 -1.79; O 1.06 -0.51 2.56; O 2.44 -1.42 -0.12; O -1.83 0.32 2.25; Ga -0.93 -2.49 -1.42; O -1.83 -1.11 -2.19; O -3.00 0.75 -0.67; O 0.92 -0.74 -3.20", "imaginary_wavenumber_cm⁻¹": 326}, "end": {"hydrogen_is": "a hydroxyl", "hydrogen": [{"nearest_O_Å": 0.976, "next_O_Å": 1.97, "between_those_O_Å": 2.82, "nearest_O's_metals": "Zn at 2.08 Å (5 O), In at 2.16 Å (6 O)", "Bader_charge_e": 0.57}]}, "end_over_the_start_eV": {"r²SCAN": -0.24, "HSE06": -0.34, "DD-PBE0": -0.34, "HISS": -0.44, "HSE06, relaxed": -0.37}, "barrier_eV": {"r²SCAN": 0.7, "HSE06": 0.74, "DD-PBE0": 0.75, "HISS": 0.8, "HSE06, relaxed": 0.74}, "barrier's_range_across_methods": {"eV": 0.1, "percent_of_their_mean": 13}, "zero-point_change_eV": -0.05, "rates": {"100 °C": {"prefactor_THz": 72.0, "log10_of_the_rate_per_second": {"r²SCAN": 4.4, "HSE06": 3.8, "DD-PBE0": 3.8, "HISS": 3.1, "HSE06, relaxed": 3.9}, "range_in_decades": 1.3, "H's_rate_over_D's": 1.5}, "250 °C": {"prefactor_THz": 63.0, "log10_of_the_rate_per_second": {"r²SCAN": 7.1, "HSE06": 6.7, "DD-PBE0": 6.6, "HISS": 6.1, "HSE06, relaxed": 6.7}, "range_in_decades": 0.9, "H's_rate_over_D's": 1.4}, "400 °C": {"prefactor_THz": 60.0, "log10_of_the_rate_per_second": {"r²SCAN": 8.5, "HSE06": 8.2, "DD-PBE0": 8.2, "HISS": 7.8, "HSE06, relaxed": 8.3}, "range_in_decades": 0.7, "H's_rate_over_D's": 1.3}}}, {"hop": "the proton moves to another O", "saddles_on_the_way": 2, "H_moves_Å": [1.94], "film's_change": {"furthest_move": "O by 0.29 Å"}, "saddle": {"its_unstable_mode_moves_most": "H", "hydrogen": [{"nearest_O_Å": 1.141, "next_O_Å": 1.35, "between_those_O_Å": 2.48, "nearest_O's_metals": "Ga at 1.89 Å (4 O), Zn at 2.12 Å (4 O), In at 2.30 Å (5 O)", "Bader_charge_e": 0.62}], "atoms_within_3.5_Å_of_the_moving_H_xyz": "H 0.00 0.00 0.00; O 0.48 1.03 -0.09; O -0.34 -1.28 0.25; Ga 2.05 0.43 -0.95; Zn -0.88 1.63 1.43; Zn 1.28 -1.85 1.24; Zn -0.64 -2.04 -1.55; Ga -1.88 -1.47 1.30; O 2.47 -1.16 -0.17; O -2.13 0.39 1.95; O -1.06 -0.57 -2.74; O 1.90 0.29 -2.73; O -3.27 -0.93 0.03; In 0.91 3.28 -0.23", "imaginary_wavenumber_cm⁻¹": 482}, "end": {"hydrogen_is": "a hydroxyl", "hydrogen": [{"nearest_O_Å": 0.988, "next_O_Å": 1.87, "between_those_O_Å": 2.83, "nearest_O's_metals": "Ga at 1.92 Å (5 O), Zn at 2.05 Å (4 O), Zn at 2.06 Å (4 O)", "Bader_charge_e": 0.61}]}, "end_over_the_start_eV": {"r²SCAN": 0.4, "HSE06": 0.4, "DD-PBE0": 0.4, "HISS": 0.39, "HSE06, relaxed": 0.4}, "barrier_eV": {"r²SCAN": 0.77, "HSE06": 0.82, "DD-PBE0": 0.82, "HISS": 0.89, "HSE06, relaxed": 0.81}, "barrier's_range_across_methods": {"eV": 0.11, "percent_of_their_mean": 14}, "zero-point_change_eV": -0.14, "rates": {"100 °C": {"prefactor_THz": 320.0, "log10_of_the_rate_per_second": {"r²SCAN": 4.1, "HSE06": 3.5, "DD-PBE0": 3.4, "HISS": 2.5, "HSE06, relaxed": 3.5}, "range_in_decades": 1.6, "H's_rate_over_D's": 3.5}, "250 °C": {"prefactor_THz": 100.0, "log10_of_the_rate_per_second": {"r²SCAN": 6.6, "HSE06": 6.2, "DD-PBE0": 6.1, "HISS": 5.5, "HSE06, relaxed": 6.2}, "range_in_decades": 1.1, "H's_rate_over_D's": 2.5}, "400 °C": {"prefactor_THz": 57.0, "log10_of_the_rate_per_second": {"r²SCAN": 8.0, "HSE06": 7.6, "DD-PBE0": 7.6, "HISS": 7.1, "HSE06, relaxed": 7.7}, "range_in_decades": 0.9, "H's_rate_over_D's": 2.0}}}]}, {"charge": "−1", "start": {"hydrogen_is": "H on metal", "hydrogen": [{"nearest_O_Å": 2.24, "its_metals": "Zn at 1.74 Å (4 O), In at 1.75 Å (4 O)", "Bader_charge_e": -0.39}]}, "search": "43 relaxations at neighbouring places, 12 NEBs and 18 saddles", "ionising": "It can give electrons to the conduction band, as it becomes a hydroxyl. In r²SCAN the lowest such way found has its top 0.51 eV over the start. That is only an upper bound, and has no rate, since the band lies well over its true edge at this k-point. That way is lower than any hop that was found at this charge, so in r²SCAN it would probably ionise first.", "hops": [{"hop": "H moves among the metals", "saddles_on_the_way": 2, "H_moves_Å": [2.92], "film's_change": {"furthest_move": "O by 1.37 Å", "move_over_0.5_Å": "4 O and 1 Zn", "bonds_broken": "2 In–O and 2 Zn–O", "bonds_made": "1 In–O and 2 Zn–O"}, "saddle": {"its_unstable_mode_moves_most": "H", "hydrogen": [{"nearest_O_Å": 2.215, "its_metals": "Zn at 1.68 Å (4 O), In at 1.77 Å (4 O), Zn at 2.22 Å (4 O)", "Bader_charge_e": -0.39}], "atoms_within_3.5_Å_of_the_moving_H_xyz": "H 0.00 0.00 0.00; Zn -1.27 -1.08 0.22; In 0.08 1.40 -1.08; O 1.99 0.50 -0.84; Zn 1.89 -1.12 0.28; O -0.88 -0.31 2.09; O 0.22 -2.48 0.05; O -2.34 -0.04 -1.02; O -1.33 2.30 0.46; O -0.71 -1.64 -2.58; O 2.08 -0.97 2.17; Ga 0.60 -0.87 3.22; In -1.40 1.80 2.63", "imaginary_wavenumber_cm⁻¹": 109}, "end": {"hydrogen_is": "H on metal", "hydrogen": [{"nearest_O_Å": 2.476, "its_metals": "Zn at 1.63 Å (3 O), In at 2.05 Å (5 O)", "Bader_charge_e": -0.43}]}, "end_over_the_start_eV": {"r²SCAN": 0.3, "HSE06": 0.42, "DD-PBE0": 0.42, "HISS": 0.52, "HSE06, relaxed": 0.4}, "barrier_eV": {"r²SCAN": 0.76, "HSE06": 0.78, "DD-PBE0": 0.79, "HISS": 0.86, "HSE06, relaxed": 0.78}, "barrier's_range_across_methods": {"eV": 0.1, "percent_of_their_mean": 13}, "zero-point_change_eV": -0.02, "other_saddles_that_slow_it": [{"over_r²SCAN's_highest_eV": {"r²SCAN": -0.02, "HSE06": 0.02, "DD-PBE0": 0.02, "HISS": 0.07}, "imaginary_wavenumber_cm⁻¹": 57, "zero-point_change_eV": -0.04, "prefactor_THz": {"100 °C": 19.0, "250 °C": 16.0, "400 °C": 15.0}}], "rates": {"100 °C": {"prefactor_THz": 10.0, "log10_of_the_rate_per_second": {"HSE06": 2.2, "DD-PBE0": 2.0, "HISS": 0.7, "HSE06, relaxed": 2.2}, "range_in_decades": 1.5, "H's_rate_over_D's": 1.0}, "250 °C": {"prefactor_THz": 10.0, "log10_of_the_rate_per_second": {"HSE06": 5.2, "DD-PBE0": 5.1, "HISS": 4.2, "HSE06, relaxed": 5.2}, "range_in_decades": 1.1, "H's_rate_over_D's": 1.0}, "400 °C": {"prefactor_THz": 9.9, "log10_of_the_rate_per_second": {"HSE06": 6.9, "DD-PBE0": 6.8, "HISS": 6.1, "HSE06, relaxed": 6.9}, "range_in_decades": 0.8, "H's_rate_over_D's": 1.0}}, "notes": ["At the saddle, in r²SCAN, the highest filled level lies over the conduction edge or within 0.3 eV of it, so in a larger cell the band may take its electrons.", "Its rates, and H's over D's (in r²SCAN), count the other saddle given too, while the barrier and the prefactor beside them are those of r²SCAN's highest alone. A height over it is from single points at both saddles, as the search left them, with spin tested only at a narrow gap. Relaxed HSE06 takes HSE06's."]}]}], "note_on_the_runs": "A run of rough relaxations has up to four, with the time of all and the steps of the longest.", "run_times": ["rough r²SCAN relaxations of a search, in our DFT code, 22 runs (169 atoms): 118 to 685 s each on 8 vCPUs (AMD EPYC, Intel Xeon).", "rough r²SCAN bands, with their saddles and descents, in our DFT code, 82 runs (169 atoms): 112 to 2,253 s each on 8 vCPUs (AMD EPYC, Intel Xeon).", "r²SCAN saddle search and single point, in our DFT code, 5 runs (169 atoms): 239 to 453 s each on 8 vCPUs (AMD EPYC, Intel Xeon).", "single points in HSE06, DD-PBE0, HISS, with the search for lower states, in our DFT code, 6 runs (169 atoms): 38 to 65 s each on one H200.", "HSE06 saddle search and single point, in our DFT code, 3 runs (169 atoms): 26 to 38 s each on one H200.", "r²SCAN relaxation and single point, in our DFT code, 4 runs (169 atoms): 185 to 386 s each on 8 vCPUs (AMD EPYC, Intel Xeon).", "HSE06 relaxation and single point, in our DFT code, 3 runs (169 atoms): 25 to 28 s each on one H200.", "the whole cell's rough r²SCAN force constants, by finite differences, in our DFT code, 4 runs (169 atoms): 177 to 208 s each on one H200.", "single points in HSE06, DD-PBE0, HISS, with the search for lower states, in our DFT code, 2 runs (169 atoms): 40 to 43 s each on one H100.", "HSE06 saddle search and single point, in our DFT code (169 atoms): 31 s on one H100.", "HSE06 relaxation and single point, in our DFT code (169 atoms): 24 s on one H100.", "the whole cell's rough r²SCAN force constants, by finite differences, in our DFT code, 4 runs (169 atoms): 185 to 239 s each on one H100.", "single points in r²SCAN, HSE06, DD-PBE0, HISS, with the search for lower states, in our DFT code, 6 runs (169 atoms): 42 to 115 s each on one H100."]}